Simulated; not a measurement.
{"step": "MoOBr3* → MoBr3* + O*", "face": "tetragonal MoSi₂(112)", "about": "Part of a network of reactions for the thermal atomic layer deposition of MoSi2 on itself. The slab was cut from the crystal at rev-vdW-DF2's lattice (a = 3.215, c = 7.867 Å), and is 8.3 Å thick, with its lowest 57% of atoms held and Si outermost. In rev-vdW-DF2 it had the lowest surface energy of 19 endings of 9 low-index faces that aren't polar, each in its smallest cell, at chemical potentials midway between those of the film's equilibria with its two neighbouring solids. In rev-vdW-DF2's tests of this slab with Cl, CO and an adatom, a finer k-mesh than the energies' moved an energy of adsorption by up to 0.02 eV (1.8%), a wider cell (where the site was the same) by 0.03 eV (2.3%), and more held layers by 0.09 eV (7.4%), where the percentages are of those energies' mean size. Its outer atoms shift off their symmetric places, in patterns that lie within 0.02 eV a cell of one another. The film is taken to be this form of the crystal, though it may grow in another, or be amorphous.", "method": "Plane-wave PAW DFT in our DFT code. rev-vdW-DF2 made the structures and vibrations, from starts that learned potentials proposed, and r²SCAN+rVV10, optB88-vdW and RPBE are single points on those structures. optB88-vdW is close kin to rev-vdW-DF2, so their agreement shows little, and RPBE has no dispersion, so it binds large fragments too weakly. A star marks what is adsorbed. Each fragment is alone in its cell on a clean face, where a film that grows is crowded and rough. Energies are electronic, with no zero-point energy unless they say so. The slab is Mo24Si60, with its lowest 48 atoms held, in a cell of 1.24 nm² by 25 Å, with a dipole correction. Its k-mesh is 2×2 shifted for structures and 3×3 for energies, which are extrapolated from a Gaussian smearing of 0.2 eV. Each energy had a search for lower electronic states. rev-vdW-DF2's also tested for a magnet, and the other methods have spin only where it found one. Wavenumbers are with the slab held still, so by the reduced mass the stretch of a bond to one of its atoms is too low, by up to about half where that atom is much the lighter. Reactants and products are each at their lowest found, and apart, from runs that aren't among those timed here. Atoms count as bonded within 1.22 times the sum of their covalent radii plus 0.1 Å, and hollows of different stacking aren't told apart.", "search": "The learned potential PET-MAD began 18 scans and 40 guesses with the bonds half made, and refined the lowest, which it also tried at 24 other places. Another learned potential climbed from 32 copies of the lowest tops. DFT tried 4 of the lowest paths, and a lower one may exist. Moves between sites and conformers are taken to be faster than the step. One calculator jumped between all these structures, which is the likely cause of any warning on its trajectory's energy.", "known_errors": ["Against 15 barriers of small molecules on Ru, Rh, Ir and NiAl, derived from measurements (three are those of functionals that match molecular beams, one of them RPBE), the mean absolute error was 0.41 eV (46% of the mean size) in rev-vdW-DF2, 0.50 (55%) in r²SCAN+rVV10, 0.35 (39%) in optB88-vdW and 0.16 (18%) in RPBE. On average rev-vdW-DF2 put the 7 from the gas 0.56 eV (77%) too low, the 5 splittings on the surface 0.29 eV (31%) too low and the 3 recombinations 0.28 eV (22%) too high. In rev-vdW-DF2, 29 differences between them of over 0.2 eV (0.87 on average) were 58% off, and 86% had the right sign. So rev-vdW-DF2 missed our pass mark (0.2 eV and 25%, with differences under 50% off and 85% right in sign). RPBE met it. Trends between faces are barely tested. No measured case had a halogen, a precursor or a large ligand, or was on Mo or a silicide.", "In all 26 whole reactions that were checked against tabulated enthalpies (of metal halides, carbonyls and RuO₄), all four methods put the way from the gaseous precursor to the film too far uphill, by a mean 1.6 to 1.9 eV a molecule (47% to 57% of the mean size). Their spread doesn't show this error, and how it's shared among the steps is unknown.", "A random 162 steps were searched again on PET-MAD alone, about three times as hard and from another seed. In rev-vdW-DF2 its top was over 0.1 eV lower (about 14% of a typical barrier) in 24, and that much higher in 11. Only 10 of the lower ones were converged saddles that lead to the products, and those were at most 0.5 eV lower.", "As a test of the program alone, VASP made r²SCAN+rVV10 single points on the same structures for 1099 steps of smaller fragments without spin. Its barriers differed from our DFT code's by a mean 0.004 eV (0.6% of their mean size), and by at most 0.03."], "outcome": "The top is a saddle that was converged on DFT's forces, with a negative curvature along its mode. DFT relaxations from its two sides gave the structures before and after it. Those could stop at 0.05 eV/Å, so either may be a shelf and no true minimum. The saddle's mode hardly changes the reacting Mo–O distance, so it's mainly another motion, such as a turn, a slide or an approach to the slab.", "top_above_the_reactants_eV": {"rev-vdW-DF2": 0.15, "r²SCAN+rVV10": 0.16, "optB88-vdW": 0.14, "RPBE": 0.08, "range": "0.08 eV, 60% of their mean size (0.02 eV without RPBE)"}, "reaction_energy_eV": {"rev-vdW-DF2": -0.79, "r²SCAN+rVV10": -0.75, "optB88-vdW": -0.77, "RPBE": -0.91, "range": "0.16 eV, 20% of their mean size (0.04 eV without RPBE)", "signs": "agree"}, "rates": {"about": "By transition-state theory, at kT/h over the highest in free energy of the top and the two sides, with no tunnelling, diffusion or count of equivalent paths. Where two fragments meet, a constant is per site, and is to be multiplied by both coverages. The adsorbate's atoms vibrate harmonically on a rigid slab, with imaginary modes and those under 50 cm⁻¹ raised to that, which understates the entropy of what is loosely bound.", "°C": [200, 300, 400], "forward": {"rev-vdW-DF2_zero_point_change_to_the_top_eV": 0.0, "rev-vdW-DF2_prefactor_over_the_top_at_300_°C_per_s": "2.2e+12", "log10_rate_constant_per_s": {"rev-vdW-DF2": [10.8, 11.1, 11.3], "r²SCAN+rVV10": [10.7, 11.0, 11.2], "optB88-vdW": [10.9, 11.2, 11.4], "RPBE": [11.5, 11.6, 11.8], "range": [0.8, 0.6, 0.6], "range_without_RPBE": [0.2, 0.2, 0.2]}}, "backward": {"rev-vdW-DF2_zero_point_change_to_the_top_eV": -0.01, "rev-vdW-DF2_prefactor_over_the_top_at_300_°C_per_s": "2.4e+12", "log10_rate_constant_per_s": {"rev-vdW-DF2": [2.5, 4.2, 5.4], "r²SCAN+rVV10": [2.8, 4.5, 5.7], "optB88-vdW": [2.8, 4.5, 5.7], "RPBE": [1.9, 3.7, 5.0], "range": [0.9, 0.8, 0.7], "range_without_RPBE": [0.3, 0.3, 0.3]}}}, "in_rev-vdW-DF2": {"apart": {"MoOBr3*": "Mo to 2 Mo and 5 Si; Br to 1 Si (×3); O to 1 Mo and 2 Si", "MoBr3*": "Mo to 2 Mo and 5 Si; Br to 1 Si (×3)", "O*": "O to 1 Mo and 2 Si"}, "along_the_path": {"before": {"eV_against_the_top_on_the_structures_mesh": -0.12, "parting_Mo1–O5_Å": 2.35, "bonded": "Mo to 2 Mo and 5 Si; Br to 1 Si (×3); O to 1 Mo and 2 Si"}, "top": {"eV_against_the_top_on_the_structures_mesh": 0.0, "parting_Mo1–O5_Å": 2.96, "bonded": "Mo to 2 Mo and 5 Si; Br to 1 Si (×3); O to 1 Mo and 2 Si"}, "after": {"eV_against_the_top_on_the_structures_mesh": -0.34, "parting_Mo1–O5_Å": 2.89, "bonded": "Mo to 2 Mo and 5 Si; Br to 1 Si (×3); O to 1 Mo and 2 Si"}}, "at_the_top": {"bonds_to_the_slab_Å": {"Mo1–Si(s)": [2.42, 2.52, 2.59, 2.62, 2.87], "Mo1–Mo(s)": [3.09, 3.18], "Br2–Si(s)": [2.68], "Br3–Si(s)": [2.42], "Br4–Si(s)": [2.37], "O5–Si(s)": [1.74, 1.79], "O5–Mo(s)": [2.18]}, "own_bonds_Å": {"Mo1–Br2": 2.83, "Mo1–Br3": 2.79, "Mo1–Br4": 2.84}, "bader_charge_e": -2.63, "bader_charges_e": {"Mo1": 0.48, "Br2": -0.48, "Br3": -0.54, "Br4": -0.55, "O5": -1.55}, "work_function_eV": {"clean": 4.58, "with_it": 4.95}, "d_band_centre_of_the_bonded_atoms_when_clean_eV": -0.28, "moment_of_the_cell_μB": 0.68, "largest_move_of_a_slab_atom_Å": 0.33, "wavenumbers_cm-1": "8 41 53 63 70 89 124 139 152 167 178 226 368 414 523", "structure_Å": "Mo1 0.00 0.00 0.77; Br2 0.73 2.25 2.31; Br3 1.06 -1.86 2.55; Br4 -2.25 0.31 2.48; O5 -0.82 -2.81 0.40; Si(s) -0.05 -0.22 -1.74; Mo(s) -0.87 2.21 -1.20; Mo(s) 2.33 -1.04 -1.13; Si(s) 1.54 1.39 -0.48; Si(s) -1.71 -1.57 -0.44; Si(s) -2.41 0.73 0.15; Si(s) 0.96 -2.66 0.28; Si(s) 0.86 3.72 0.07; Mo(s) -0.85 -4.31 -1.18"}}, "notes": ["Past the top further bonds part, to give MoBr2* + Br* + O*, so the path doesn't end at the equation's products, and any backward rate follows only from detailed balance."], "doubts": ["Some of these results are doubtful; see the notes after them."], "notes_on_the_results": {"doubts": ["On a rigid slab the saddle has no imaginary mode, so its lowest one is left out of the rates."]}, "run_times": ["a search for a fragment's poses with the learned potential PET-MAD (89 atoms): 894 s on 16 vCPUs (AMD EPYC).", "a search for a step's saddles with the learned potential PET-MAD (89 atoms): 2,071 s on 16 vCPUs (AMD EPYC).", "rev-vdW-DF2 search for a saddle and its ends in our DFT code, with the learned potential PET-MAD choosing the steps, 2 runs (89 atoms): 514 to 2,360 s each on 16 vCPUs (AMD EPYC).", "rev-vdW-DF2 relaxation of a slab in our DFT code (84 atoms): 23 s on 16 vCPUs (AMD EPYC).", "rev-vdW-DF2 single point on a slab in our DFT code, with a search for lower electronic states, 3 runs (84 to 89 atoms): 16 to 275 s each on 16 vCPUs (AMD EPYC).", "r²SCAN+rVV10 single point on a slab in our DFT code, with a search for lower electronic states, 2 runs (84 to 89 atoms): 92 to 340 s each on 16 vCPUs (AMD EPYC).", "optB88-vdW single point on a slab in our DFT code, with a search for lower electronic states, 2 runs (84 to 89 atoms): 29 to 322 s each on 16 vCPUs (AMD EPYC).", "RPBE single point on a slab in our DFT code, with a search for lower electronic states, 2 runs (84 to 89 atoms): 41 to 162 s each on 16 vCPUs (AMD EPYC).", "searches for saddles and their ends with a learned potential, and not DFT (89 atoms): 10 s on one shared H100.", "rev-vdW-DF2 force constants of an adsorbate by finite differences in our DFT code (89 atoms): 483 s on 16 vCPUs (AMD EPYC)."]}